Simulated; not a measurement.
{"formula": "AgIn5S8", "space_group": "P-42m", "property": "electronic permittivity and Born charges", "method": {"name": "HSE06 perturbation theory, with the ions held, on the structure from r²SCAN+rVV10", "program": "dft", "known_error": "In our tests of HSE06 on 19 crystals without moments, the electronic permittivity was typically 2% from the measured one, and at worst 35% too low."}, "notes": ["The indices and the reflectance, at normal incidence, hold well below the gap and above the vibrations, and the polarisability is by Clausius and Mossotti's relation. A single permittivity is a mean over directions, and the single index and the reflectance follow from the mean electronic permittivity. The principal indices are listed lowest first, and the birefringence is their spread.", "Tensors have x along a and y in the plane of a and b, and a Born tensor is that of the atom at its site's listed position, with a row for each direction of the field. An element's sites are numbered in the structure's order.", "The structure's stability wasn't tested in HSE06.", "The remaining notes are on the crystal's structure and ground state.", "r²SCAN+rVV10 puts Cu's and Ag's filled d levels too high, so such a compound's gap is typically 0.6 to 1.1 eV too narrow, and can close."], "caution": "Some of these results are doubtful; see the notes after them.", "values": {"electronic_permittivity": 5.55, "refractive_index": 2.36, "principal_refractive_indices": [2.35, 2.359, 2.359], "birefringence": 0.009, "reflectance_below_the_gap": 0.163, "electronic_polarisability_Å3_per_formula_unit": 50.6, "electronic_permittivity_tensor": [[5.56, 0, 0], [0, 5.56, 0], [0, 0, 5.52]], "born_charges_e": [{"site": "Ag", "mean": 1.02, "tensor": [[0.92, 0, 0], [0, 0.92, 0], [0, 0, 1.24]]}, {"site": "In1", "mean": 2.82, "tensor": [[2.6, 0, 0], [0, 2.6, 0], [0, 0, 3.27]]}, {"site": "In2", "mean": 2.82, "tensor": [[3.14, -0.4, 0], [0.49, 2.92, 0], [0, 0, 2.41]]}, {"site": "S1", "mean": -2.06, "tensor": [[-2.05, 0.48, -0.41], [0.48, -2.05, -0.41], [-0.4, -0.4, -2.07]]}, {"site": "S2", "mean": -1.73, "tensor": [[-1.85, 0.73, 0.22], [0.73, -1.85, 0.22], [0.09, 0.09, -1.47]]}]}, "structure": {"cell": {"a": 5.57, "c": 11.335}, "sites": [["Ag", "1a", 0, 0, 0], ["In", "1b", 0.5, 0.5, 0.5], ["In", "4m", 0, 0.5, 0.2463], ["S", "4n", 0.2307, 0.2307, 0.3866], ["S", "4n", 0.271, 0.271, 0.8784]], "relaxed_in": "r²SCAN+rVV10", "starting_structure": "a calculated one from the Open Quantum Materials Database"}, "ground_state": {"method": "r²SCAN+rVV10", "program": "dft", "energy_above_hull_meV_per_atom": 64, "magnetic_order": "none"}, "notes_on_the_results": {"notes": ["Those differ slightly, which adds to the error of any difference between the runs, and can by itself fail a check.", "The field's k-mesh was a little too coarse. So HSE06's response is corrected by two thirds of the change that r²SCAN shows from that mesh to a converged one, since HSE06's electronic permittivity changed by about that share in our tests. Uncorrected, the mean electronic permittivity is 5.47.", "Where the gap without exact exchange is narrow or closed, as it is here, HSE06's electronic permittivity can be far off.", "The remaining notes are on the crystal's structure and ground state.", "The crystal lies 64 meV per atom above another structure of this formula, one from the Materials Project in space group F-43m."]}, "run_times": {"this_property": ["HSE06 single point (14 atoms, 32 k-points): 34 s on 16 vCPUs (Intel Xeon).", "HSE06 DFPT permittivity and Born charges with their ground state (14 atoms, 32 k-points): 13 min on 32 vCPUs (Intel Xeon).", "r²SCAN DFPT permittivity and Born charges with their ground state (14 atoms, 32 k-points): 99 s on 16 vCPUs (Intel Xeon).", "r²SCAN DFPT permittivity and Born charges with their ground state (14 atoms, 64 k-points, further k-points of its own for the field's response): 53 s on 16 vCPUs (Intel Xeon).", "Together these used 7.6 vCPU-hours."]}}